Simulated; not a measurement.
{"formula": "Y4RhPd2", "space_group": "R-3m", "property": "orbital make-up of the electronic states", "method": {"name": "r²SCAN, with Löwdin's projections of the states", "program": "our DFT code", "known_error": "In our tests on 61 crystals, our DFT code and VASP agreed within 0.05 eV on a centre and 1 point on a share nine times in ten, but another choice of orbitals often changes a share by 10 to 60% of itself, and typically moves a centre by 0.1 eV, or by 0.3 for an early metal's d and 0.7 for a metal's p."}, "notes": ["Our DFT code projects the states on free atoms' orbitals, made orthogonal by Löwdin's method, and our own script averages over energy, so counts and shares are approximate.", "A shell's centre is the mean energy of the middle 80% of its filled states, over all its element's atoms, and its marks are the means around their 10% and 90% points. Its count includes its share of the bonds, so a formally empty shell has one too.", "Energies are from the Fermi level, and states are counted down to −12 eV, or −17 for Y 4d. A shell may have gaps between its marks, so its centre is a mean and needn't be a level. Weight in a distant band can pull a mark far out, and the centre too.", "Densities of states are of both spins, and are converged to about 5%, except beside narrow peaks and in dips. Those at the Fermi level are averaged over about 0.1 eV, so beside a steep edge they take in its tail.", "The rest of the states lies in shells that aren't named, such as most elements' outer s, or in no orbital, as between the atoms. Most metals' empty p shells aren't projected on, so their neighbours' counts and shares take in part of that weight.", "The d shell of Y is wide enough to take in part of the neighbours' states, so its weight in the filled states and at the Fermi level can be too high."], "structure": {"cell": {"a": 4.867, "c": 24.181}, "sites": [["Y", "6c", 0, 0, 0.1233], ["Y", "6c", 0, 0, 0.3739], ["Rh", "3a", 0, 0, 0], ["Pd", "6c", 0, 0, 0.2502]], "relaxed_in": "r²SCAN", "starting_structure": "a calculated one from the Alexandria database"}, "values": {"filled_shells": {"Y 4d": {"electrons_per_atom": 2.0, "centre_eV": -2.21, "lower_mark_eV": -4.0, "upper_mark_eV": -0.4}, "Rh 4d": {"electrons_per_atom": 8.4, "centre_eV": -2.5, "lower_mark_eV": -3.8, "upper_mark_eV": -1.7}, "Pd 4d": {"electrons_per_atom": 9.2, "centre_eV": -3.72, "lower_mark_eV": -4.1, "upper_mark_eV": -2.9}}, "states_at_the_fermi_level_per_eV_per_atom": 0.53, "mean_states_per_eV_per_atom_in_ranges_from_the_fermi_level": {"−1.5 to 0 eV": 0.49, "−0.3 to 0 eV": 0.51, "0 to 0.3 eV": 0.63, "0 to 1.5 eV": 0.96}, "shares_at_the_fermi_level_percent": {"Y 4d": 61, "Pd 4d": 8, "Rh 4d": 6, "the rest": 25}, "states_at_the_fermi_level_per_eV_per_atom_of_its_element": {"Y 4d": 0.57, "Rh 4d": 0.24, "Pd 4d": 0.14}}, "ground_state": {"method": "r²SCAN", "program": "our DFT code", "energy_above_hull_meV_per_atom": 70, "magnetic_order": "none"}, "notes_on_the_results": {"notes": ["Within 1.5 eV of the Fermi level the density of states, per eV and atom and averaged over about 0.1 eV, is highest (1.43) at the upper end of that range. Within 1.5 eV of the Fermi level it is lowest (0.36) at −0.90 eV."]}, "run_times": {"this_property": ["Our DFT code, r²SCAN single point with density of states (7 atoms, 9×9×9 k-mesh, 16×16×16 k-mesh for the density of states): 15 s on 16 vCPUs (AMD EPYC)."]}}